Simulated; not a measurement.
{"formula": "MgCoO3", "space_group": "Pnma", "property": "relaxed structure and formation energy", "method": {"name": "r²SCAN+U (U = 2.3 eV on Co)", "program": "dft", "known_error": "On oxides and halides with a U in our tests, it missed measured formation enthalpies by 0.03 eV per atom and volumes by 1% on average. Its competing phases and elements may have used any of our builds. Put on one zero, their energies agreed within 0.13 meV per atom in nine of ten, but about one magnetic run in fifty ended in another state."}, "notes": ["A learned potential took the relaxation's first steps, and DFT finished it. No distortion of lower symmetry was looked for, except any that an order of spins or orbitals brings, so the crystal may be unstable against one.", "The hull is built from a list of measured and predicted phases of these elements, in the same method. Most of those were relaxed by a learned potential and then loosely by DFT, which in a few left the potential's cell as it was.", "The energies of the metals with a U, and of O₂, F₂ and Cl₂, each have a shift that is fitted to measured formation enthalpies.", "A label such as O1 counts that element's sites, in the structure's order.", "The formation energy is relative to hcp Mg, Co's fitted energy and O₂'s fitted energy.", "The relaxed crystal is itself among the listed phases, one from the Materials Project.", "In our tests on oxides, the gap in r²SCAN with a U missed measured ones by 0.5 eV on average, and was about as often too wide as too narrow.", "r²SCAN+U can choose the wrong magnetic order, or give one to a crystal that really has none."], "caution": "Some of these results are doubtful; see the notes after them.", "values": {"formation_energy_eV_per_atom": -1.686, "energy_above_hull_meV_per_atom": 170, "band_gap_eV": 0.45, "gap_is_direct": false, "least_direct_gap_eV": 0.81, "density_g_per_cm3": 4.96, "volume_Å3_per_atom": 8.79, "magnetic_order": "ferromagnetic", "kind_of_order_is_decided_in_this_method": true, "net_moment_μB_per_formula_unit": 1.0, "dimensions_of_bonding": 3, "is_polar": false, "nearest_neighbours_Å": {"Co–O": 1.85, "Mg–O": 2.02}, "neighbours": {"Mg": "8 O at 2.02 to 2.53 Å [1 more O at 3.01 Å]", "Co": "6 O (2 at 1.85, 2 at 1.89 and 2 at 1.90 Å) [CoO₆ octahedron]", "O1": "2 Co at 1.89 Å and 2 Mg at 2.02 and 2.06 Å", "O2": "2 Co at 1.85 and 1.90 Å and 3 Mg (1 at 2.04, 1 at 2.27 and 1 at 2.53 Å)"}, "shortest_distances_of_other_pairs_Å": {"Mg–Co": 2.82, "Mg–Mg": 3.39, "Co–Co": 3.53}, "lowest_mixture_of_other_formulas": [{"formula": "MgCo2O4", "space_group": "Fd-3m", "share_of_atoms": 0.636, "formation_energy_eV_per_atom": -1.78, "structure_is_from": "the Materials Project"}, {"formula": "Mg6CoO8", "space_group": "Fm-3m", "share_of_atoms": 0.273, "formation_energy_eV_per_atom": -2.65, "structure_is_by_analogy": true}, {"formula": "O2", "share_of_atoms": 0.091}], "energy_above_that_mixture_meV_per_atom": 170}, "structure": {"cell": {"a": 5.125, "b": 7.069, "c": 4.855}, "sites": [["Mg", "4c", 0.0719, 0.25, 0.4782], ["Co", "4a", 0, 0, 0], ["O", "4c", 0.448, 0.25, 0.6272], ["O", "8d", 0.1894, 0.5655, 0.6907]], "relaxed_in": "r²SCAN+U (U = 2.3 eV on Co)", "before_relaxation": {"source": "a calculated one from the Alexandria database", "space_group": "Pnma", "cell": {"a": 5.158, "b": 7.187, "c": 4.907}, "sites": [["Mg", "4c", 0.0714, 0.25, 0.4779], ["Co", "4a", 0, 0, 0], ["O", "4c", 0.4477, 0.25, 0.6279], ["O", "8d", 0.1912, 0.5667, 0.6912]]}}, "notes_on_the_results": {"notes": ["Through its 8 O, Mg shares faces with 2 Co, edges with 4 Mg and 4 Co, and corners with 6 Mg and 2 Co. Through its 6 O, Co shares faces with 2 Mg, edges with 4 Mg, and corners with 2 Mg and 6 Co (Co–O–Co 138 to 141°).", "Another structure of this formula, one from the Materials Project in space group P-1, lies 72 meV per atom below the crystal. That structure has a formation energy of −1.758 eV per atom and 9.4 Å³ per atom, and is listed with 10 atoms in its primitive cell. On its own mesh of k-points, that structure's gap is 1.6 eV in r²SCAN+U (a full calculation may find another magnetic order, and a gap that differs by about 1 eV).", "Occupations of the d shells' natural orbitals, out of 1 for each spin, with U = 2.3 eV on Co: Co, majority 1.00, 0.99, 0.98, 0.56, 0.52 and minority 0.99, 0.98, 0.46, 0.35, 0.27.", "The electrons with a U may settle in several states, and this is the lowest that a search found in this cell.", "The band gap runs from the top of the valence bands at a point near k = (0.37, 0, 0) in the minority spin to the bottom of the conduction bands at the zone-boundary point k = (0.5, 0, 0.5) in the other. The least direct gap within one spin lies at the zone-boundary point k = (0.5, 0, 0.5). Here k is in the reciprocal axes of the conventional cell."]}, "run_times": {"relaxation_and_ground_state": ["The learned potential PET-OMat, first guess at the structure, which DFT may not use (20 atoms): 8 s on 4 vCPUs (AMD EPYC).", "r²SCAN+U single point, 23 runs (20 atoms): from 6 s (72 k-points, light settings) to 38 s (54 k-points, spin-polarised) on 4 vCPUs, summing to 8.3 min.", "r²SCAN+U single point, 23 runs (spin-polarised): from 6 s (40 atoms, 32 k-points, light settings) to 2.5 min (40 atoms, 108 k-points) on 16 vCPUs, summing to 9.3 min.", "r²SCAN+U search for the lowest filling of the orbitals, 3 runs (20 atoms, 18 k-points, spin-polarised, light settings): 1.8 to 6.0 min each on 4 vCPUs (AMD EPYC), summing to 12 min.", "r²SCAN+U relaxation, 5 runs (spin-polarised): from 37 s (20 atoms, 96 k-points, 10 steps) to 2.7 min (40 atoms, 96 k-points, 9 steps) on 16 vCPUs (AMD EPYC), summing to 6.2 min.", "r²SCAN+U single point with band energies, 2 runs (20 atoms, 216 k-points, spin-polarised): 12 s (bands at 21 k-points) and 32 s (bands at 145 k-points) on 16 vCPUs (AMD EPYC).", "Together these used 5.7 vCPU-hours."]}}